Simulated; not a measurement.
{"formula": "Cs3Ce2ScS6", "space_group": "C2/m", "property": "magnetic ordering temperature, exchange couplings and magnons", "method": {"name": "r²SCAN+rVV10 fit to collinear orders' energies, with a classical Monte Carlo", "program": "The DFT code and UppASD 6.0.2", "known_error": "Our tests had too few crystals with such spins to give its error."}, "notes": ["These values belong to the calculated collinear order, which may well not be the real one, and another order would have others.", "The couplings are from the energies of collinear orders, with the relaxed crystal held. 16 runs were made, in cells of up to 24 atoms. The k-meshes have 30 to 63 points.", "The Curie–Weiss temperature is much rougher than an ordering temperature, and can have the wrong sign where couplings compete.", "With the same couplings, quantum spins S would have mean-field and Curie–Weiss temperatures (S + 1)/S times as large as these classical ones.", "The remaining notes are on the crystal's structure and ground state.", "r²SCAN leaves the 4f electron of trivalent Ce at the Fermi level, which can make an insulator a metal. A partly filled 4f shell has several states in r²SCAN, and a calculation can end in one that is up to 0.1 eV per atom above the lowest.", "Beside the open 4f shell of trivalent Ce, Eu or Yb, the gap in r²SCAN+rVV10 usually opens at the 4f levels, and was 4 to 8 times too narrow in our tests on five oxides.", "r²SCAN+rVV10 can choose the wrong magnetic order, or give one to a crystal that really has none."], "caution": "Some of these results are doubtful; see the notes after them.", "structure": {"cell": {"a": 7.145, "b": 12.371, "c": 8.346, "beta": 106.59}, "sites": [["Cs", "2a", 0, 0, 0], ["Cs", "4g", 0, 0.3299, 0], ["Ce", "4h", 0, 0.1664, 0.5], ["Sc", "2d", 0, 0.5, 0.5], ["S", "4i", 0.2499, 0, 0.6841], ["S", "8j", 0.2164, 0.3444, 0.682]], "relaxed_in": "r²SCAN+rVV10", "starting_structure": "a calculated one from the Alexandria database"}, "values": {"curie_temperature_K": null}, "ground_state": {"method": "r²SCAN+rVV10", "program": "dft", "energy_above_hull_meV_per_atom": 22, "magnetic_order": "ferromagnetic", "kind_of_order_is_decided_in_this_method": false}, "notes_on_the_results": {"notes": ["Those differ slightly, which adds to the error of any difference between the runs, and can by itself fail a check.", "Because of the f moments of Ce, none of the figures below is given as a value.", "They are fitted to E = −Σ J e·e over pairs of unit vectors, so a positive J favours parallel spins. There are 7 couplings, out to 8.3 Å, which take in those of longer bonds. Of the couplings, 1 is too small to tell from none, and taken as none. The fit has no separate term for one bond within that reach, at 8.25 Å, so its coupling is either missing or taken in by others. The fit misses the energies by 0.00 meV per spin, where those energies span 0.33 meV per spin. The spins are Ce 1.0 μB, by the orders' net moments. Spin–orbit coupling is left out, and the functional describes the f moments of Ce badly, so what follows may be far from the truth.", "The chief couplings in meV, each with the first atom's number of such neighbours: Ce–Ce +0.03 (1 at 4.12 Å), +0.01 (2 at 4.12 Å), +0.07 (6 at 7.14 Å), −0.03 (2 at 8.25 Å), 0.00 (2 at 8.35 Å).", "All of one atom's couplings add up to: Ce +0.38 meV.", "Cooled in UppASD, the model ends in another collinear order, 0.03 meV per spin below this order. That gain is 12.3% of the cooled state's energy. In that state the Ce–Ce pairs at 4.12 Å that are parallel in this order have a mean cosine of −1.00, and the Ce–Ce pairs at 8.25 Å that are parallel in this order have a mean cosine of −1.00.", "In a classical Monte Carlo (UppASD) the cooled state orders at 1.1 K, against 1.7 K in mean field. That state isn't the collinear order that was calculated. In one direction its order has next to no stiffness, since its layers or chains are hardly coupled or since couplings cancel, and a lone layer or chain of such spins never quite orders. So the Monte Carlo's figure is only an estimate: the temperature at which the order spreads across the finite sample that was simulated, or across one of its layers. Whether and where the real crystal orders would depend on its anisotropy and on quantum fluctuations, which are left out. The Curie–Weiss temperature is +1.5 K for these classical spins.", "The remaining notes are on the crystal's structure and ground state.", "The magnetic order is undecided, since the lowest states are too close to rank with confidence.", "The gap depends on the order: in r²SCAN+rVV10 and on the same k-points, another state, with opposed spins and no net moment, has a gap that is 0.08 eV wider."]}, "run_times": {"this_property": ["r²SCAN+rVV10 single point, 11 runs (spin-polarised): from 45 s (12 atoms, 63 k-points) to 2.8 min (24 atoms, 32 k-points) on 16 vCPUs, summing to 17 min.", "r²SCAN+rVV10 single point, 5 runs (24 atoms, 32 k-points, spin-polarised): 43 to 65 s each on 16 vCPUs (Intel Xeon), summing to 4.4 min.", "UppASD, classical Heisenberg Monte Carlo temperature scan with the model's ground state (2 spins and 13 couplings per cell, supercells of some thousands of spins): 44 s on 16 vCPUs (Intel Xeon).", "Together these used 6.0 vCPU-hours."]}}